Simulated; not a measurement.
{"formula": "HfPt", "space_group": "Cmcm", "property": "relaxed structure and ground state", "method": {"name": "BLYP", "program": "dft", "in_general": "The crystal is relaxed with density functional theory in a plane-wave PAW code, using BLYP, a GGA functional, with spin. DFT starts from a learned potential's guess (PET-MAD or PET-OMat) where that lies near the starting structure, and from the starting structure too where the guess goes far. A few collinear magnetic orders are tried wherever a moment survives, and the relaxation keeps the starting symmetry unless such an order lowers it. All this is at 0 K, for perfectly ordered crystals, without zero-point energy, spin–orbit coupling, a Hubbard U or long-range dispersion forces."}, "values": {"volume_Å3_per_atom": 19.85, "density_g_per_cm3": 15.63, "formation_energy_eV_per_atom": -1.208, "band_gap_eV": 0.0, "magnetic_order": "none"}, "structure": {"cell": {"a": 3.507, "b": 10.503, "c": 4.31}, "sites": [["Hf", "4c", 0, 0.1422, 0.25], ["Pt", "4c", 0, 0.4046, 0.25]], "relaxed_in": "BLYP", "starting_structure": "a calculated one from the Materials Project", "before_relaxation": {"space_group": "Cmcm", "cell": {"a": 3.37, "b": 10.32, "c": 4.263}, "sites": [["Hf", "4c", 0, 0.1423, 0.25], ["Pt", "4c", 0, 0.4069, 0.25]]}}, "notes_on_the_results": {"notes": ["Relaxed HfPt: space group Cmcm, 4 atoms in the primitive cell, 19.85 Å³ per atom, 15.63 g/cm³", "Neighbours: Hf has 7 Pt (1 at 2.76, 4 at 2.82 and 2 at 3.05 Å) and 8 Hf (2 at 3.51, 4 at 3.58 and 2 at 3.68 Å). Pt has 7 Hf (1 at 2.76, 4 at 2.82 and 2 at 3.05 Å) and 2 Pt at 2.94 Å.", "Formation energy: −1.208 eV per atom, from hcp Hf (space group P6_3/mmc) and fcc Pt (space group Fm-3m).", "Magnetism: no moments. No lower state came from starting with parallel spins.", "Band gap (BLYP): none, so it is a metal. The density of states at the Fermi level, averaged over about 0.1 eV, is 0.45 per eV per atom."]}, "run_times": {"this_calculation": ["BLYP single point, 4 runs (4 atoms): from 4 s (420 k-points, light settings) to 8 s (420 k-points, spin-polarised, light settings) on 4 vCPUs (AMD EPYC), summing to 24 s.", "BLYP relaxation (4 atoms, 540 k-points, 6 steps): 10 s on 4 vCPUs (AMD EPYC).", "BLYP relaxation (4 atoms, 2,700 k-points, 5 steps): 28 s on 16 vCPUs (AMD EPYC).", "BLYP single point with band energies (4 atoms, 540 k-points, bands at 446 k-points): 18 s on 4 vCPUs (Intel Xeon).", "Together these used 11 vCPU-minutes."]}}